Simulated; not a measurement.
{"formula": "SrHfO3", "space_group": "Pnma", "property": "point defect", "of": {"defect": "interstitial H"}, "method": {"name": "r²SCAN supercell at one k-point, searched from several starting structures in PBEsol, corrected for its size, and set against HSE06's band edges, with the energies of the states that are stable or nearly so from a larger supercell of 200 atoms", "program": "VASP 6.6.1, with our DFT code for the band edges and the permittivity, and pydefect 0.10.1 for the correction", "known_error": "Hydrogen's levels were 0.07 eV from measured ones on average in eight semiconductors, though in wide gaps it came out deep where a shallow state is also seen; formation energies were 0.5 eV off for Schottky and Frenkel pairs, nearly all in halides, and a like calculation of neutral oxygen vacancies was 0.8 eV off; those tests had no larger supercell."}, "notes": ["Charges from +1 to −1 were calculated, in a supercell of 80 atoms whose images lie 11.5 Å apart. There, at one mean-value k-point, away from Γ, VASP relaxed 22 defect structures with PBEsol, and then, with r²SCAN, the best at each charge that the defect held. A relaxation stops, often at its first step in the second functional, once it is predicted to gain under 4 meV more in the first or 8 meV in the second, and that gain is counted. One that runs out of steps may have up to 50 meV left. The size correction (after Kumagai and Oba) uses a static permittivity of 27 to 31 by axis.", "Only its likeliest places were calculated, so a lower one may have been missed. Only the nearest neighbours are listed, so longer bonds may be left out. HSE06 often makes so wide a gap too narrow, by a few tenths of an eV or, in the widest, by over 2 eV, so levels may lie further from one edge or both than is given, and one just inside the true gap may be missed. The edges' error also passes into the formation energies of charged states, and of those with a shallow or localised carrier.", "The remaining notes are on the crystal's structure and ground state.", "The gap in r²SCAN is typically 20 to 30% too narrow, by our tests.", "With spin–orbit coupling a gap in r²SCAN is usually too narrow, so it needn't be nearer the real one than the gap without."], "structure": {"cell": {"a": 5.798, "b": 8.164, "c": 5.768}, "sites": [["Sr", "4c", 0.0264, 0.25, 0.4943], ["Hf", "4a", 0, 0, 0], ["O", "4c", 0.4849, 0.25, 0.5694], ["O", "8d", 0.2176, 0.5365, 0.7175]], "relaxed_in": "r²SCAN", "starting_structure": "a calculated one from the Materials Project"}, "values": {"host_band_gap_eV": 5.86, "stable_charges": [1, -1], "transition_levels": [{"charges": "+1/-1", "above_valence_band_eV": 4.15, "below_conduction_band_eV": 1.71}], "formation_energy_with_fermi_level_at_valence_band_top_eV": {"+1": -1.7, "-1": 6.6}, "formation_energy_with_fermi_level_in_mid_gap_eV": 1.23, "growth_for_these_energies": {"favours_the_defect": "most", "chemical_potentials_from_elements_at_0_K_eV": {"H": -0.71}, "in_equilibrium_with": ["H₂ gas at 1000 K and 1 bar"]}}, "ground_state": {"method": "r²SCAN", "program": "our DFT code", "energy_above_hull_meV_per_atom": 0, "magnetic_order": "none"}, "notes_on_the_results": {"notes": ["Aligned by the mean electrostatic potential, HSE06's valence-band top lies 0.72 eV below r²SCAN's, and its conduction-band bottom 0.36 eV above r²SCAN's, whose gap is 4.77 eV with the supercell's settings. These values leave out spin–orbit coupling, which narrows the ground state's gap by 0.11 eV. Unless it is said below, a deep level stays put while those edges move, so its depth changes by that edge's shift.", "With r²SCAN, VASP also relaxed the states that are stable or nearly so in a larger supercell, of 200 atoms whose images lie 15.3 Å apart, and corrected them likewise. That changed their energies by +0.02 eV at +1, +0.01 eV at 0 and +0.02 eV at −1. The results include those changes, while the structures and any other state's energy are the first cell's. Counting from the valence-band top, the first cell alone gave (+1/−1) at 4.15 eV.", "The level (+1/−1) takes more than one electron at once (negative U), and there the charge 0 lies 1.28 eV higher.", "At a charge of +1, it has 1 O at 0.99 Å. At a charge of −1, it has 2 Hf at 2.13 Å, 3 O at 2.16 to 2.31 Å and 2 Sr at 2.33 to 2.45 Å, and one O atom has moved 0.7 Å away from it.", "With the Fermi level at the valence-band top, the formation energy is 3.73 eV at a charge of 0. By these runs that charge is never stable.", "H₂ is taken as no richer than at 1000 K and 1 bar, and all else is at 0 K. Steam and hydrogen's other gaseous compounds are counted only as solids at 0 K, so in a crystal that hydrogen reduces easily the true formation energy is higher. With the Fermi level less than 1.70 eV above the valence-band top its energy is below zero, so it would form until it had pushed the Fermi level back."]}, "run_times": {"this_property": ["Our DFT code, r²SCAN single point (20 atoms, 36 k-points): 7 s on 4 vCPUs (AMD EPYC 9R45).", "Our DFT code, HSE06 single point with band energies (20 atoms, 24 k-points, bands at 5 k-points): 2.0 min on 16 vCPUs (AMD EPYC).", "Our DFT code, r²SCAN single point with band energies (20 atoms, 64 k-points, bands at 4 k-points): 17 s on 4 vCPUs (AMD EPYC).", "Our DFT code, r²SCAN DFPT Γ-point phonons, permittivity and Born charges with their ground state (20 atoms, 36 k-points, further k-points of its own for the field's response): 66 s on 16 vCPUs (AMD EPYC).", "pydefect, finite-size charge corrections, 27 runs: 2 to 3 s each on 4 vCPUs (AMD EPYC), summing to 58 s.", "Its runs, timed or not, include those on the perfect crystal, and any on an element, but not those behind its hull of competing phases."]}}